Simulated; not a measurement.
{"formula": "Ge(SeO3)2", "space_group": "P2_1/c", "property": "refractive index and optical absorption", "method": {"name": "r²SCAN by independent particles, moved to HSE06's gap, without excitons, local fields, phonons or spin–orbit coupling", "program": "dft", "known_error": "In our tests on 54 crystals with direct gaps over 1.2 eV, it missed the refractive index measured below the gap by 3% on average, while Abbe numbers were about a quarter too high, and absorption near the edge was often only half the measured."}, "notes": ["Coordinates of k are in the reciprocal axes of the conventional cell.", "The remaining notes are on the crystal's structure and ground state.", "The gap in r²SCAN is typically 20 to 30% too narrow, by our tests."], "values": {"refractive_index_at_long_wavelengths": 1.83, "electronic_permittivity": 3.36, "refractive_index_at_589_nm": 1.86, "refractive_index_at_589_nm_by_polarisation": {"along b": 1.83, "nearly perpendicular to the ab plane": 1.84, "at 6° from a": 1.92}, "birefringence_at_long_wavelengths": 0.084, "birefringence_at_589_nm": 0.091, "abbe_number": 40, "onset_of_direct_absorption_at_1_per_μm_eV": 5.89, "onset_above_band_gap_eV": 0.06, "onset_of_direct_absorption_at_10_per_μm_eV": 6.28, "direct_absorption_at_589_nm_per_μm": 0, "efficiency_of_an_ideal_solar_cell_0.5_μm_thick_by_direct_absorption_percent": 0.0}, "structure": {"cell": {"a": 5.067, "b": 6.88, "c": 8.831, "beta": 124.12}, "sites": [["Ge", "2a", 0, 0, 0], ["Se", "4e", 0.3103, 0.1727, 0.7964], ["O", "4e", 0.1951, 0.0891, 0.242], ["O", "4e", 0.2883, 0.7127, 0.5873], ["O", "4e", 0.284, 0.1605, 0.9829]], "relaxed_in": "r²SCAN", "starting_structure": "a calculated one from the Materials Project"}, "ground_state": {"method": "r²SCAN", "program": "dft", "energy_above_hull_meV_per_atom": 0, "magnetic_order": "none"}, "notes_on_the_results": {"notes": ["Every transition is moved up by 1.06 eV, which makes the least direct gap 5.86 eV, as in HSE06. The band gap in HSE06 is 5.83 eV, and without phonons nothing is absorbed between the two.", "The transition across r²SCAN's least direct gap, at a point near k = (0, 0.08, 0), is weak: its Kane energy 2|p|²/m is 0.41 eV, as a mean over polarisations. The first transition at that point whose mean Kane energy is 1 eV or more lies 0.54 eV higher.", "Some polarisation reaches 1 per μm at 5.86 eV, and at 6.01 eV all of them do, a spread of 0.14 eV.", "Up to 13 eV, the mean ε₂, smoothed, has peaks of 4.2 at 7.2 eV, 4.3 at 7.8 eV and 4.2 at 8.5 eV.", "The onsets share the error of HSE06's gap. In our tests on crystals other than halides to which it gave 4 to 6 eV, HSE06 missed 14 measured band gaps by 0.4 eV on average, nearly always too narrow, and 28 edges of absorption by as much, either way."]}, "run_times": {"this_property": ["HSE06 single point with band energies (18 atoms, 24 k-points, bands at 5 k-points): 49 s on 16 vCPUs (AMD EPYC).", "r²SCAN single point with independent-particle optics, 2 runs (18 atoms, 72 k-points): 12 s (1 k-point for the optics, 35 empty bands) and 3.5 min (55 empty bands) on 4 vCPUs (AMD EPYC).", "Together these used 28 vCPU-minutes."]}}